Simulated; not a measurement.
{"molecule": "HfCp2Br2", "what": "The cross section and rate for the ionisation of dibromobis(cyclopentadienyl)hafnium by electrons, with its polarisability, in the gas", "formula": "C10H10Br2Hf", "ligands": {"Cp": "cyclopentadienyl"}, "about": "Each species is calculated as one molecule in vacuum, in its lowest form found. Molecules are chosen to fill series, and some have never been made.", "series": ["The ions of HfCp2X2, in the gas", "The ions of HfCpₙBr2, in the gas", "The ions of HfCp₄₋ₙBrₙ, in the gas", "The ions of HfCp2Brₙ, in the gas"], "method": {"structure": "The lowest form found of the neutral, a singlet, from starts that the learned potential OrbMol-v2 proposed. It was relaxed in ωB97X-D3(BJ), in PySCF.", "cross_section": "The binary-encounter-Bethe (BEB) model of Kim and Rudd (Phys. Rev. A 50, 3954), a formula with no fitted constant, on the binding and kinetic energies of Hartree–Fock orbitals from PySCF 2.15.1. Those are in def2-TZVP. The level with the largest share (98%) of the orbital that ωB97X-D3(BJ)'s ion lacks is moved to ωB97M-V's vertical ionisation energy, as is any that lies above that, and the others keep Hartree–Fock's energies, which are often too deep. The rates depend strongly on those levels, so they're rougher than the peak. It's the total over all the ions that a collision gives, but leaves out excitation followed by autoionisation. Orbitals of like energies are listed together. Atoms beyond Ne have that basis uncontracted, and SBKJC core potentials, after Huo and Kim (Chem. Phys. Lett. 319, 576). Ionisation from those cores is left out.", "on_G₀W₀'s_levels": "The same sum, on ωB97X-D3(BJ)'s orbitals in that basis, with their binding energies from PySCF's G₀W₀ (density-fitted, by analytic continuation), and with no level moved. Each estimates a band of the photoelectron spectrum, without spin–orbit coupling, though beyond about 20 eV a real band often breaks up into satellites. Levels that DFT puts deeper than 40 eV only keep DFT's energies, and are marked so. A level's make-up is Löwdin's, in the free atoms' orbitals.", "dipole_and_polarisability": "ωB97M-V without its VV10 term, in PySCF, with all electrons in x2c-TZVPPall and diffuse functions. The polarisability is the electronic part alone, from the dipole in small static fields."}, "checks_against_measurements": ["On 1 measured peak cross section of a transition metal's compound, BEB on Hartree–Fock's levels is off by 0.30 Å² (2.0%), but that is too few to judge. BEB on G₀W₀'s levels is off by 9.7%.", "The rates, and the cross sections away from the peak, aren't checked.", "On 23 measured first photoelectron bands of transition metals' compounds (mostly closed shells), G₀W₀ is off by a mean of 0.25 eV (2.6%) and at most 0.7 eV, which passes the limit of 5% that was set beforehand. Their deeper levels aren't checked.", "On 16 measured polarisabilities (of hydrides, halides, three metallocenes and OsO4), ωB97M-V is off by a mean of 0.31 Å³ (3.6%), which passes the limit of 6% that was set beforehand, as do its trends. It had no case like this one, so this counts as unchecked."], "vertical_ionisation_energy_eV": {"ωB97M-V": 8.63, "PBE0-D3(BJ)": 8.22, "r²SCAN-D4": 8.02, "B2GP-PLYP-D3(BJ)": 8.39}, "Hartree–Fock_orbitals_[binding_eV,kinetic_eV,electrons]": [[8.8, 29.2, 2, "moved to the ionisation energy"], [9.4, 26.2, 4], [10.5, 27.9, 2], [10.6, 21.8, 2], [11.1, 17.8, 2], [11.2, 20.6, 4], [11.7, 20.3, 4], [14.8, 28.0, 2], [15.1, 36.7, 8], [15.8, 34.0, 8], [16.3, 23.7, 2], [20.0, 26.2, 4], [20.9, 35.8, 8], [26.6, 15.7, 4], [27.0, 40.4, 8], [32.7, 38.6, 4], [45.6, 43.0, 6], [82.2, 33.1, 2], [306.4, 435.9, 20]], "BEB_cross_section_Å²": {"10 eV": 0.502, "12 eV": 2.38, "15 eV": 6.46, "20 eV": 13.5, "30 eV": 23.4, "50 eV": 31.1, "70 eV": 32.5, "100 eV": 31.2, "200 eV": 24.3, "500 eV": 14.1, "1000 eV": 8.51}, "its_peak": {"eV": 70, "Å²": 32.5}, "BEB_rate_coefficient_for_Maxwellian_electrons_m³_per_s": {"kT = 2 eV": {"value": 1.2e-15, "with_the_methods'_highest_and_lowest_ionisation_energies": [1.2e-15, 1.4e-15]}, "kT = 3 eV": {"value": 8.8e-15, "with_the_methods'_highest_and_lowest_ionisation_energies": [8.8e-15, 9.4e-15]}, "kT = 5 eV": {"value": 5.1e-14, "with_the_methods'_highest_and_lowest_ionisation_energies": [5.1e-14, 5.3e-14]}, "kT = 10 eV": {"value": 2.4e-13, "with_the_methods'_highest_and_lowest_ionisation_energies": [2.4e-13, 2.5e-13]}}, "on_G₀W₀'s_levels": {"G₀W₀_levels_[binding_eV,kinetic_eV,electrons,make-up]": [[8.6, 29.4, 2, "57% C 2p, 38% Br 4p"], [9.0, 25.1, 4, "62% Br 4p, 34% C 2p"], [10.1, 25.3, 4, "55% C 2p, 32% Br 4p"], [10.4, 22.1, 4, "52% Br 4p, 30% C 2p"], [10.6, 24.0, 2, "42% C 2p, 37% Br 4p"], [10.8, 21.1, 2, "83% Br 4p"], [11.0, 20.3, 2, "82% Br 4p"], [13.5, 32.0, 2, "83% C 2p"], [13.6, 37.0, 8, "78% C 2p"], [14.2, 34.3, 8, "72% C 2p, 24% H 1s"], [14.5, 24.5, 2, "83% C 2p"], [18.0, 26.8, 4, "56% C 2p, 29% H 1s"], [18.5, 36.5, 8, "49% C 2p, 25% C 2s"], [22.7, 16.8, 2, "78% Br 4s"], [22.7, 19.1, 2, "73% Br 4s"], [22.9, 37.8, 2, "45% C 2s, 23% C 2p"], [23.0, 40.9, 6, "51% C 2s, 28% C 2p"], [27.5, 39.1, 4, "62% C 2s, 24% C 2p"], [41.5, 43.0, 6, "97% Hf 5p", "DFT's"], [73.8, 33.6, 2, "96% Hf 5s", "DFT's"], [280.4, 435.4, 20, "99% C 1s", "DFT's"]], "BEB_cross_section_Å²": {"10 eV": 0.684, "12 eV": 3.45, "15 eV": 8.44, "20 eV": 16.8, "30 eV": 28.0, "50 eV": 36.1, "70 eV": 37.2, "100 eV": 35.5, "200 eV": 27.4, "500 eV": 15.7, "1000 eV": 9.45}, "its_peak": {"eV": 67, "Å²": 37.3}, "BEB_rate_coefficient_for_Maxwellian_electrons_m³_per_s": {"kT = 2 eV": 1.6e-15, "kT = 3 eV": 1.1e-14, "kT = 5 eV": 6.4e-14, "kT = 10 eV": 2.9e-13}, "agreement": "Its first level, at 8.61 eV, is within 1% of ωB97M-V's vertical ionisation energy without its spin–orbit shift. Its peak is 15% above that on Hartree–Fock's levels, and its rate at kT = 3 eV is 30% above theirs."}, "in_ωB97M-V": {"dipole_moment_D": 4.97, "mean_polarisability_Å³": 26.6}, "atoms_in_ωB97X-D3(BJ)_Å": "Hf 0.000 0.000 0.000; C -2.332 0.223 -0.872; C -2.100 -1.154 -0.669; C -1.085 -1.569 -1.579; C -0.729 -0.447 -2.369; C -1.475 0.663 -1.920; H -3.023 0.849 -0.310; H -2.607 -1.787 0.058; H -0.681 -2.576 -1.682; H 0.029 -0.433 -3.149; H -1.391 1.685 -2.287; C 0.108 -2.121 1.296; C 1.442 -1.683 1.157; C 1.585 -0.471 1.889; C 0.343 -0.175 2.489; C -0.586 -1.173 2.101; H -0.317 -3.025 0.860; H 2.221 -2.167 0.571; H 2.488 0.135 1.948; H 0.121 0.698 3.099; H -1.632 -1.222 2.402; Br 2.172 0.416 -1.288; Br -0.445 2.409 0.742", "run_times": ["ωB97X-D3(BJ) relaxations of a neutral species, with its vibrations, and its single points in four functionals and with spin–orbit coupling, and its ions at that structure, its Hartree–Fock orbitals and its dipole in small fields, in PySCF (23 atoms): 2,801 s on 16 vCPUs (AMD EPYC).", "ωB97X-D3(BJ) single points of a neutral and its cation, with the neutral's Hartree–Fock orbitals and G0W0 levels, in PySCF (23 atoms): 691 s on 32 vCPUs (AMD EPYC)."]}